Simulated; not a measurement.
{"formula": "PdPt5B3", "space_group": "C2/m", "property": "Bader charges", "method": {"name": "r²SCAN, with Bader's analysis of the density", "program": "our DFT code", "known_error": "In our tests on over 100 crystals, our DFT code's and VASP's mean charges of an element differed by 0.01 e in the median, and by about 0.3 e at most, in perchlorates, where our DFT code's match a calculation with all the electrons."}, "notes": ["A Bader charge is not an oxidation state: in a salt it's usually smaller, and in an alloy it also counts how the atoms share the space.", "Our own script averages the atoms' charges, and gives any maximum of the density on a bond between two like atoms of a non-metal or metalloid to those atoms.", "Electrons between the atoms, as in an electride, count as an atom's unless the density has a maximum there.", "The values leave out spin–orbit coupling."], "values": {"mean_charges_e": {"Pd": 0.07, "Pt": -0.25, "B": 0.39}, "mean_basin_volumes_Å3": {"Pd": 15.3, "Pt": 17.5, "B": 5.6}}, "structure": {"cell": {"a": 7.111, "b": 7.013, "c": 9.613, "beta": 90.58}, "sites": [["Pd", "4i", 0.2061, 0, 0.1689], ["Pt", "4g", 0, 0.3011, 0], ["Pt", "4i", 0.1901, 0, 0.8358], ["Pt", "4i", 0.1989, 0, 0.4972], ["Pt", "8j", 0.0161, 0.3013, 0.3321], ["B", "2a", 0, 0, 0], ["B", "2d", 0, 0.5, 0.5], ["B", "4i", 0.0061, 0, 0.6651], ["B", "4i", 0.4916, 0, 0.8341]], "relaxed_in": "r²SCAN", "starting_structure": "a calculated one from the Alexandria database"}, "ground_state": {"method": "r²SCAN", "program": "our DFT code", "energy_above_hull_meV_per_atom": 54, "magnetic_order": "none"}, "run_times": {"this_property": ["Our DFT code, r²SCAN single point with Bader charges (18 atoms, 384 k-points): 50 s on 16 vCPUs (Intel Xeon)."]}}